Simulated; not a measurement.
{"formula": "MgAl2SnO6", "space_group": "R3", "property": "elastic stiffness", "method": {"name": "r²SCAN, from the stresses under strains of about 1% with the atoms relaxed, at 0 K", "program": "dft", "known_error": "In our tests of r²SCAN on semiconductors and insulators without moments, the bulk modulus was typically 6% from the measured one (167 crystals), and the shear modulus 4%, mostly too high (57)."}, "notes": ["The constants are the independent ones, in Voigt's notation, with x along a and y in the plane of a and b.", "The first three moduli are a polycrystal's, as Hill's means of Reuss's and Voigt's bounds, and they give the sound speeds and the Debye temperature. The hydrostatic bulk modulus is a single crystal's, in the limit of zero pressure. The minimum conductivity is Cahill's estimate of what vibrations alone would carry in the same solid fully disordered, at high temperature, and isn't the crystal's.", "An elastically stable crystal can still have unstable vibrations.", "The values leave out spin–orbit coupling.", "The remaining notes are on the crystal's structure and ground state.", "The gap in r²SCAN is typically 20 to 30% too narrow, by our tests."], "values": {"bulk_modulus_GPa": 203, "shear_modulus_GPa": 118, "young_modulus_GPa": 297, "poisson_ratio": 0.26, "elastically_stable": true, "elastic_constants_GPa": {"C11": 398, "C12": 150, "C13": 101, "C33": 341, "C44": 108, "C14": 21.0, "C15": -1.3}, "density_g_per_cm3": 5.01, "hydrostatic_bulk_modulus_GPa": 201, "bulk_modulus_bounds_GPa": [201, 205], "shear_modulus_bounds_GPa": [116, 120], "universal_anisotropy_index": 0.22, "bulk_over_shear_modulus": 1.72, "young_moduli_along_x_y_z_GPa": [322, 322, 305], "linear_compressibilities_along_x_y_z_per_TPa": [1.44, 1.44, 2.08], "longitudinal_sound_speed_km_per_s": 8.48, "transverse_sound_speed_km_per_s": 4.85, "mean_sound_speed_km_per_s": 5.39, "debye_temperature_K": 753, "minimum_lattice_thermal_conductivity_W_per_m_K": 2.2}, "structure": {"cell": {"a": 5.011, "c": 13.394}, "sites": [["Mg", "3a", 0, 0, 0], ["Al", "3a", 0, 0, 0.2129], ["Al", "3a", 0, 0, 0.7097], ["Sn", "3a", 0, 0, 0.5016], ["O", "9b", 0.049, 0.3479, 0.7794], ["O", "9b", 0.0532, 0.704, 0.279]], "relaxed_in": "r²SCAN", "starting_structure": "a calculated one from the Alexandria database"}, "ground_state": {"method": "r²SCAN", "program": "dft", "energy_above_hull_meV_per_atom": 69, "magnetic_order": "none"}, "run_times": {"this_property": ["r²SCAN relaxation in a fixed cell for the elastic constants, 4 runs (10 atoms, 6×6×6 k-mesh): from 18 s to 34 s (both of those: 4 steps) on 16 vCPUs (Intel Xeon), summing to 1.8 min."]}}